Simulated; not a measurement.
{"formula": "Ag5Zn4Sn", "space_group": "P4/mmm", "property": "Mössbauer parameters", "of": {"nucleus": "119Sn"}, "method": {"name": "r²SCAN", "program": "dft", "known_error": "In our tests its isomer shifts missed 27 measured ones by 0.12 mm/s on average, and its splittings were typically a quarter off, and too large for tin(II)."}, "notes": ["The parameters are for atoms at rest. Velocities are for the γ ray of 23.87 keV. The splitting has the sign of eQVzz, for the excited level's tabulated quadrupole moment Q of −132 mb (Stone, IAEA, INDC(NDS)-0833, 2021).", "The isomer shift is against CaSnO₃ or SnO₂, from the density at the nucleus by a straight line that is fitted to the measured shifts of 27 sites. How well it ranks similar crystals hasn't been tested.", "Spin–orbit coupling is left out, which can move the gradients at and beside Sn. In our tests it moved some heavy elements' by next to nothing, and Bi's in Bi₂Se₃ by over half.", "The remaining notes are on the crystal's structure and ground state.", "r²SCAN puts grey tin, the reference for Sn, about 0.1 eV per atom too far below white tin, the metal (against the real difference in Mehl et al., arXiv:2010.07168). So a metal's formation energy can be about 0.1 eV too high for each Sn atom, as our fit to measured intermetallics also finds, with a wide scatter. That changes its energy above the hull only where elemental Sn is a competing phase."], "structure": {"cell": {"a": 3.039, "c": 18.245}, "sites": [["Ag", "1a", 0, 0, 0], ["Ag", "2g", 0, 0, 0.1837], ["Ag", "2g", 0, 0, 0.3685], ["Zn", "2h", 0.5, 0.5, 0.0922], ["Zn", "2h", 0.5, 0.5, 0.2768], ["Sn", "1d", 0.5, 0.5, 0.5]], "relaxed_in": "r²SCAN", "starting_structure": "a calculated one from the Alexandria database"}, "values": {"sites": {"Sn": {"isomer_shift_mm_per_s": 2.66, "quadrupole_splitting_mm_per_s": -0.5, "Vzz_1e21_V_per_m2": 6.04, "asymmetry": 0, "Vzz_axis": "along c"}}}, "ground_state": {"method": "r²SCAN", "program": "dft", "energy_above_hull_meV_per_atom": 59, "magnetic_order": "none"}, "notes_on_the_results": {"notes": ["At Sn, a coarser mesh of k-points changes the quadrupole splitting by 0.07 mm/s.", "By Löwdin's projections, Sn's valence shell holds 1.63 s and 2.83 p electrons, of which the p orbital along the axis of Vzz holds 1.06 electrons, and the two across it 0.88 each on average. These counts move charge from anions to cations, so they compare only between sites with like neighbours, and to about 0.03 electron. In our tests an imbalance of under 0.2 electron followed the gradient poorly. In a few test crystals an s electron was worth about +3.6 mm/s of shift, and a p electron −0.4."]}, "run_times": {"this_property": ["r²SCAN single point with electric field gradients, 2 runs (10 atoms): 11 s (1,156 k-points) and 15 s (2,352 k-points) on 16 vCPUs (AMD EPYC).", "r²SCAN single point (10 atoms, 484 k-points): 31 s on 4 vCPUs (Intel Xeon).", "Together these used 9.0 vCPU-minutes."]}}